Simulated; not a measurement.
{"formula": "BiRhS", "space_group": "P2_13", "property": "point defect", "of": {"defect": "O on S's site"}, "method": {"name": "r²SCAN supercell at one k-point, searched from several starting structures in PBEsol, corrected for its size, and set against HSE06's band edges", "program": "VASP 6.6.1, with our DFT code for the band edges and the permittivity, and pydefect 0.10.1 for the correction", "known_error": "This sort of defect wasn't checked systematically, but donors' levels deeper than 0.1 eV were 0.4 eV from measured ones on average, and anion vacancies' 0.6 eV; formation energies were 0.5 eV off for Schottky and Frenkel pairs, nearly all in halides, and a like calculation of neutral oxygen vacancies was 0.8 eV off."}, "notes": ["O₂ is taken as no richer than at 1000 K and 1 bar, and all else is at 0 K.", "The remaining notes are on the crystal's structure and ground state.", "Without spin–orbit coupling, the gap in r²SCAN of a compound of Pb, Bi or Po can be far wider than the real one, as it is in PbTe and Bi₂Te₃.", "With spin–orbit coupling a gap in r²SCAN is usually too narrow, so it needn't be nearer the real one than the gap without."], "caution": "Some of these results are doubtful; see the notes after them.", "values": {"host_band_gap_eV": 0.94, "stable_charges": [0], "transition_levels": [], "formation_energy_with_fermi_level_at_valence_band_top_eV": {"+2": 1.88, "+1": 1.54, "0": 1.22}, "formation_energy_with_fermi_level_in_mid_gap_eV": 1.22, "growth_for_these_energies": {"favours_the_defect": "most", "chemical_potentials_from_elements_at_0_K_eV": {"O": -1.95, "S": -1.1}, "in_equilibrium_with": ["solid RhBi from the Materials Project", "solid Rh₁₇S₁₅ from the Materials Project", "solid Bi₁₄O₂₀(SO₄) from the Materials Project"]}}, "structure": {"cell": {"a": 6.183}, "sites": [["Bi", "4a", 0.3723, 0.3723, 0.3723], ["Rh", "4a", 0.0205, 0.0205, 0.0205], ["S", "4a", 0.6185, 0.6185, 0.6185]], "relaxed_in": "r²SCAN", "starting_structure": "a calculated one from the Materials Project"}, "ground_state": {"method": "r²SCAN", "program": "our DFT code", "energy_above_hull_meV_per_atom": 0, "magnetic_order": "none"}, "notes_on_the_results": {"notes": ["Charges from +2 to −2 were calculated, in a supercell of 48 atoms whose images lie 10.7 Å apart. There, at one mean-value k-point, away from Γ, VASP relaxed 14 defect structures with PBEsol, and then, with r²SCAN, the best at each charge that the defect held. A relaxation stops, often at its first step in the second functional, once it is predicted to gain under 4 meV more in the first or 8 meV in the second, and that gain is counted. One that runs out of steps may have up to 50 meV left. The size correction (after Kumagai and Oba) uses a static permittivity of 32.", "Aligned by the mean electrostatic potential, HSE06's valence-band top lies 0.30 eV below r²SCAN's, and its conduction-band bottom 0.05 eV above r²SCAN's, whose gap is 0.59 eV with the supercell's settings. These values leave out spin–orbit coupling, which narrows the ground state's gap by 0.14 eV. Unless it is said below, a deep level stays put while those edges move, so its depth changes by that edge's shift.", "The defect is neutral at every Fermi level, with no level in the gap. No positive state was found to be stable in the gap (though the crossing (+1/0) lies only 0.33 eV inside the valence band).", "At a charge of 0, it has 1 Bi at 2.21 Å and 3 Rh at 2.44 to 2.58 Å, where S had 3 Rh at 2.47 Å and 1 Bi at 2.64 Å.", "At a charge of +2 it or the atoms near it can rearrange, but the best such structure that was found misses being stable by 0.67 eV where it comes nearest: it has 2 Rh at 2.16 to 2.29 Å and 1 Bi at 2.25 Å, where S had 3 Rh at 2.47 Å and 1 Bi at 2.64 Å (of which 1 Rh is now 3.29 Å away), and lies 0.7 Å off the site.", "At a charge of +1, where it isn't stable, the last carriers may be the band's own, which only so small a cell holds near the defect. An electron that might trap itself beside it wasn't sought. Only the nearest neighbours are listed, so longer bonds may be left out."]}, "run_times": {"this_property": ["Our DFT code, HSE06 single point with band energies (12 atoms, 54 k-points, bands at 4 k-points): 71 s on 16 vCPUs (AMD EPYC).", "Our DFT code, HSE06 single point (12 atoms, 54 k-points): 29 s on 16 vCPUs (AMD EPYC).", "Our DFT code, r²SCAN single point with band energies (12 atoms, 5×5×5 k-mesh, bands at 4 k-points): 12 s on 4 vCPUs (AMD EPYC).", "Our DFT code, r²SCAN DFPT Γ-point phonons, permittivity and Born charges with their ground state (12 atoms, 5×5×5 k-mesh, further k-points of its own for the field's response): 50 s on 16 vCPUs (AMD EPYC).", "pydefect, finite-size charge corrections, 15 runs: 2 to 3 s each on 4 vCPUs, summing to 33 s.", "Its runs, timed or not, include those on the perfect crystal, and any on an element, but not those behind its hull of competing phases."]}}